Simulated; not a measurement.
{"formula": "Bi2Cu2ScO4S2", "space_group": "I4/mmm", "property": "plasma frequency and Fermi velocity", "method": {"name": "r²SCAN+rVV10", "program": "The DFT code and BoltzTraP2 26.3.1", "known_error": "In our tests on 28 metals, its plasma frequencies missed the measured ones by 13% in the median and were mostly too high, most of all in the magnets Fe and FeSn, at 1.7 and 2.6 times the measured."}, "notes": ["BoltzTraP2 interpolated the bands from 335 irreducible k-points. The sums over the Fermi surface are at 300 K, without spin–orbit coupling. The plasma frequency is Drude's, unscreened. All electrons are taken to have one mean free path λ, which isn't calculated. Correlations that make electrons heavier are left out.", "The remaining notes are on the crystal's structure and ground state.", "r²SCAN binds monovalent Cu in oxides too weakly against divalent Cu and the metal, by about 0.1 eV for each Cu atom in our test against measurement. So it makes Cu₂O unstable against CuO and Cu, though the real one is stable."], "values": {"plasma_frequency_eV": 1.77, "rms_fermi_velocity_1e5_m_per_s": 2.85, "resistivity_times_mean_free_path_1e-16_ohm_m2": 46.2, "lowest_plasma_frequency_eV": 0.5, "highest_plasma_frequency_eV": 2.13, "resistivity_times_mean_free_path_along_best_axis_1e-16_ohm_m2": 32.0, "resistivity_times_mean_free_path_along_worst_axis_1e-16_ohm_m2": 430}, "structure": {"cell": {"a": 3.742, "c": 23.57}, "sites": [["Bi", "4e", 0, 0, 0.397], ["Cu", "4d", 0, 0.5, 0.25], ["Sc", "2a", 0, 0, 0], ["O", "8g", 0, 0.5, 0.0539], ["S", "4e", 0, 0, 0.1913]], "relaxed_in": "r²SCAN+rVV10", "starting_structure": "a calculated one from the Alexandria database"}, "ground_state": {"method": "r²SCAN+rVV10", "program": "dft", "energy_above_hull_meV_per_atom": 39, "magnetic_order": "none"}, "notes_on_the_results": {"notes": ["The plasma frequency is 2.13 eV in the ab plane and 0.50 along c, with a root mean square of 1.77. On their own k-mesh, these sums have 0.22 states per eV and atom at the Fermi level.", "The resistivity times λ is 32.0 × 10⁻¹⁶ Ω m² in the ab plane and 430 along c, with a harmonic mean of 46.2.", "The remaining notes are on the crystal's structure and ground state.", "The ground state's Fermi level lies about 0.3 eV below a gap of about 1.2 eV, with 1 hole between them for every 11 atoms."]}, "run_times": {"this_property": ["r²SCAN+rVV10 single point with band energies, 5 runs (11 atoms, 256 k-points): from 8 s (bands at 132 k-points) to 24 s (bands at 320 k-points) on 16 vCPUs (AMD EPYC), summing to 75 s.", "BoltzTraP2, band interpolation and Boltzmann transport, 3 runs (11 atoms, 4 bands): from 3 s (132 irreducible k-points) to 4 s (63 irreducible k-points) on 4 vCPUs (AMD EPYC), summing to 10 s.", "Together these used 21 vCPU-minutes."]}}